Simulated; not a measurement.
{"formula": "HgZn2TeO6", "space_group": "C2/c", "property": "Bader charges", "method": {"name": "r²SCAN, with Bader's analysis of the density", "program": "our DFT code", "known_error": "In our tests on over 100 crystals, our DFT code's and VASP's mean charges of an element differed by 0.01 e in the median, and by about 0.3 e at most, in perchlorates, where our DFT code's match a calculation with all the electrons."}, "notes": ["Sites are numbered by element in the order of the structure's list, and are given only where an element's atoms differ by 0.05 e or more.", "A Bader charge is not an oxidation state: in a salt it's usually smaller, and in an alloy it also counts how the atoms share the space.", "Our own script averages the atoms' charges, and gives any maximum of the density on a bond between two like atoms of a non-metal or metalloid to those atoms.", "The values leave out spin–orbit coupling.", "The remaining notes are on the crystal's structure and ground state.", "The gap of an oxide of Zn, Cd, In or tetravalent Sn in r²SCAN is often half the real one."], "structure": {"cell": {"a": 9.699, "b": 9.116, "c": 6.519, "beta": 100.68}, "sites": [["Hg", "4e", 0, 0.0939, 0.25], ["Zn", "8f", 0.1754, 0.428, 0.1083], ["Te", "4e", 0, 0.7317, 0.25], ["O", "8f", 0.0207, 0.2843, 0.0483], ["O", "8f", 0.1344, 0.1112, 0.7539], ["O", "8f", 0.1489, 0.4145, 0.7941]], "relaxed_in": "r²SCAN", "starting_structure": "a calculated one from the Alexandria database"}, "values": {"mean_charges_e": {"Hg": 1.1, "Zn": 1.36, "Te": 3.41, "O": -1.21}, "charges_of_unlike_sites_e": {"O1": -1.18, "O2": -1.2, "O3": -1.24}, "mean_basin_volumes_Å3": {"Hg": 21.7, "Zn": 11.7, "Te": 8.6, "O": 14.4}}, "ground_state": {"method": "r²SCAN", "program": "our DFT code", "energy_above_hull_meV_per_atom": 76, "magnetic_order": "none"}, "run_times": {"this_property": ["Our DFT code, r²SCAN single point with Bader charges (20 atoms, 147 k-points): 18 s on 16 vCPUs (Intel Xeon)."]}}